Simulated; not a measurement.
{"formula": "C2H8MnN10", "space_group": "P2_1", "property": "band gap and magnetic moments under pressure", "method": {"name": "r²SCAN+rVV10, from cells of slightly less and more volume with the shape and atoms relaxed, at 0 K", "program": "dft", "known_error": "In our tests of r²SCAN on nine mostly stiff crystals without moments, the gap's dE/d ln V was on average 1.0 eV from the measured one and its dE/dP 7 meV per GPa, though a soft crystal's error per GPa can be many times that, and those tests say nothing of a magnet's slopes."}, "notes": ["The remaining notes are on the crystal's structure and ground state.", "r²SCAN makes azides too stable beside N₂. So an azide can seem stable though the real one would release energy by giving off N₂.", "Without a U, the gap in r²SCAN+rVV10 of a compound with moments on an open d shell can be several times too narrow.", "r²SCAN+rVV10 can choose the wrong magnetic order, or give one to a crystal that really has none."], "caution": "The crystal's structure or ground state is in some doubt; see the notes after the results.", "values": {"gap_slope_with_pressure_meV_per_GPa": -93.0, "gap_slope_with_log_volume_eV": 2.08, "least_direct_gap_slope_with_log_volume_eV": 1.97, "log_moment_slope_with_log_volume": -0.01, "hydrostatic_bulk_modulus_GPa": 22.4}, "structure": {"cell": {"a": 6.088, "b": 9.895, "c": 6.912, "beta": 93.94}, "sites": [["Mn", "2a", 0.0899, 0.001, 0.2579], ["C", "2a", 0.3766, 0.4044, 0.273], ["C", "2a", 0.5002, 0.1338, 0.8166], ["N", "2a", 0.0268, 0.1224, 0.5105], ["N", "2a", 0.0261, 0.174, 0.0684], ["N", "2a", 0.059, 0.728, 0.4773], ["N", "2a", 0.0705, 0.7731, 0.9691], ["N", "2a", 0.1487, 0.832, 0.4635], ["N", "2a", 0.1669, 0.8736, 0.0121], ["N", "2a", 0.2495, 0.4352, 0.7818], ["N", "2a", 0.4058, 0.4915, 0.733], ["N", "2a", 0.4358, 0.9991, 0.739], ["N", "2a", 0.4382, 0.0495, 0.3146], ["H", "2a", 0.2495, 0.4527, 0.3527], ["H", "2a", 0.3123, 0.3817, 0.126], ["H", "2a", 0.3216, 0.9559, 0.8257], ["H", "2a", 0.359, 0.0113, 0.6036], ["H", "2a", 0.3523, 0.1927, 0.8342], ["H", "2a", 0.3981, 0.6839, 0.2852], ["H", "2a", 0.4072, 0.6204, 0.0447], ["H", "2a", 0.4356, 0.3124, 0.3458]], "relaxed_in": "r²SCAN+rVV10", "starting_structure": "a measured one from the Crystallography Open Database"}, "ground_state": {"method": "r²SCAN+rVV10", "program": "dft", "energy_above_hull_meV_per_atom": 297, "band_gap_eV": 2.8, "magnetic_order": "antiferromagnetic"}, "notes_on_the_results": {"notes": ["With 2% less and more volume (steps of 0.02 in ln V), and the shape and atoms relaxed, in the same magnetic order, the pressure changes by +0.48 and −0.42 GPa, which is a bulk modulus of 22.4 GPa. Each 1% of volume changes a by 0.25%, b by 0.25% and c by 0.51%, and the angles too.", "The r²SCAN+rVV10 gap changes by −43 meV when squeezed and by +40 meV when stretched, so dE/d ln V is 2.08 eV and dE/dP is −93.0 meV per GPa.", "The least direct gap changes by −40 meV when squeezed and by +39 meV when stretched, so its dE/d ln V is 1.97 eV and its dE/dP is −88.0 meV per GPa.", "The integral of the spin density's size, which is 0.24 μB per atom, changes by +0.01% when squeezed and by −0.02% when stretched, so d ln m/d ln V is −0.01.", "The remaining notes are on the crystal's structure and ground state.", "Its volume ends 7% smaller than in the measured structure from which it began."]}, "run_times": {"this_property": ["r²SCAN+rVV10 relaxation in a fixed cell, 7 runs (84 atoms, 54 k-points, spin-polarised): from 78 s (1 step) to 6.6 min (9 steps) on 16 vCPUs (AMD EPYC), summing to 29 min.", "r²SCAN+rVV10 single point with band energies, 3 runs (84 atoms, 54 k-points, bands at 22 k-points, spin-polarised): 48 to 80 s each on 16 vCPUs (AMD EPYC), summing to 3.4 min.", "Together these used 8.7 vCPU-hours."]}}